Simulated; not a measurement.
{"formula": "ZnGa2GeN4", "space_group": "I-42m", "property": "lattice thermal conductivity", "of": {"temperature_K": 600}, "method": {"name": "the phonons' Boltzmann equation with three-phonon, four-phonon and isotope scattering, and wave-like tunnelling between branches, on forces from r²SCAN", "program": "The DFT code, phono3py 4.13 and FourPhonon 1.3, with our own scripts for the force constants", "known_error": "In our test of r²SCAN near 300 K on 44 crystals that are bonded in three dimensions, it lay typically 13% above single crystals' measured values and 50% above polycrystals', and one in ten was off by a factor of 2."}, "notes": ["The crystal is taken as perfectly ordered, and any mixing of its elements on one kind of site, as in a solid solution, would usually lower the conductivity, and greatly if their masses differ widely.", "The conductivity is a mean over directions, for the perfect lattice as it is at 0 K, whether or not that survives to this temperature.", "The force constants were fitted to the forces in 140 randomly displaced supercells, with Born charges found by perturbation theory with r²SCAN.", "The strongest bonds set the cubic forces' share, which says little of a loosely held atom.", "The carriers' medians are weighted by the heat that each mode carries, and that of the free path needn't be the product of the other two. These medians follow whichever modes still carry the heat, so more scattering can raise them.", "Branches are counted from the lowest at each wavevector.", "The phonons' mesh has 1,210 wavevectors, and a listed mode's share of the heat is that of all its equivalent wavevectors together. The modes nearest Γ also stand for the longer waves that the mesh misses, so their shares, and those of the lowest frequencies, depend on the mesh.", "Tunnelling between branches is in the conductivity, and is left out of the shares of the heat and of the medians. Tunnelling isn't calculated again for any figure in grains, with one isotope or without four-phonon scattering.", "The grains' walls are taken to scatter every phonon.", "Wavevectors q are in the reciprocal axes of the conventional cell.", "The remaining notes are on the crystal's structure and ground state.", "The gap in r²SCAN is typically 20 to 30% too narrow, by our tests."], "values": {"conductivity_W_per_m_K": 37, "conductivity_by_axis_W_per_m_K": {"a": 36, "b": 36, "c": 38}, "isotopically_pure_conductivity_W_per_m_K": 38, "conductivity_in_100_nm_grains_W_per_m_K": 17, "lattice_thermal_diffusivity_mm2_per_s": 11, "isochoric_heat_capacity_MJ_per_m3_K": 3.3, "heat_carriers": {"median_free_path_nm": 120, "median_speed_km_per_s": 4.2, "median_lifetime_ps": 26, "percent_of_heat_capacity_that_carries_half_the_heat": 1.1}, "frequency_below_which_heat_is_carried_cm-1": {"50%": 92, "90%": 212}, "percent_of_heat_by_frequency_cm-1": {"0 to 50": 20, "50 to 75": 16, "75 to 100": 20, "100 to 125": 15, "125 to 150": 8, "150 to 175": 4, "175 to 200": 4, "200 to 225": 5, "225 to 250": 3, "over 250": 4}, "percent_of_heat_by_branch": {"1": 32, "2": 24, "3": 24, "4": 1, "5": 3, "6": 1, "7 to 24": 14}, "modes_that_carry_the_most_heat": [{"branch": 3, "at": "q = (1/11, 0, 0)", "equivalent_wavevectors": 4, "frequency_cm-1": 45, "speed_km_per_s": 6.7, "lifetime_ps": 130, "percent_of_heat": 4.1}, {"branch": 3, "at": "q = (1/11, 0, 1/5)", "equivalent_wavevectors": 8, "frequency_cm-1": 77, "speed_km_per_s": 7.4, "lifetime_ps": 55, "percent_of_heat": 4.0}, {"branch": 1, "at": "q = (1/11, 0, 0)", "equivalent_wavevectors": 4, "frequency_cm-1": 31, "speed_km_per_s": 4.6, "lifetime_ps": 210, "percent_of_heat": 3.1}, {"branch": 2, "at": "q = (1/11, 0, 0)", "equivalent_wavevectors": 4, "frequency_cm-1": 34, "speed_km_per_s": 4.9, "lifetime_ps": 150, "percent_of_heat": 2.6}, {"branch": 3, "at": "q = (1/11, 1/11, 0)", "equivalent_wavevectors": 4, "frequency_cm-1": 71, "speed_km_per_s": 7.3, "lifetime_ps": 72, "percent_of_heat": 2.4}, {"branch": 3, "at": "q = (0, 0, 1/5)", "equivalent_wavevectors": 2, "frequency_cm-1": 51, "speed_km_per_s": 6.7, "lifetime_ps": 120, "percent_of_heat": 2.3}, {"branch": 1, "at": "q = (1/11, 0, 1/5)", "equivalent_wavevectors": 8, "frequency_cm-1": 32, "speed_km_per_s": 3.2, "lifetime_ps": 140, "percent_of_heat": 1.9}, {"branch": 2, "at": "q = (1/11, 1/11, 1/5)", "equivalent_wavevectors": 8, "frequency_cm-1": 46, "speed_km_per_s": 4.0, "lifetime_ps": 89, "percent_of_heat": 1.7}], "heat_capacity_weighted_anharmonic_linewidth_percent_of_frequency": 0.92, "cubic_forces_at_classical_thermal_displacements_percent_of_harmonic": 20, "four_phonon_percent_of_heat_carrying_phonons_scattering": 8, "tunnelling_percent_of_conductivity": 1}, "structure": {"cell": {"a": 4.524, "c": 8.867}, "sites": [["Zn", "2a", 0, 0, 0], ["Ga", "4d", 0, 0.5, 0.25], ["Ge", "2b", 0, 0, 0.5], ["N", "8i", 0.234, 0.234, 0.3748]], "relaxed_in": "r²SCAN", "starting_structure": "a calculated one from the Alexandria database"}, "ground_state": {"method": "r²SCAN", "program": "dft", "energy_above_hull_meV_per_atom": 6, "magnetic_order": "none"}, "notes_on_the_results": {"notes": ["The conductivity would be 9% higher without four-phonon scattering, and 1% lower in the relaxation-time approximation.", "Our own correction for the longest sound waves, which phono3py's mesh samples poorly, gives 12% of the conductivity.", "A separate calculation of its harmonic spectrum, by frozen waves, found no imaginary mode at its own wavevectors."]}, "run_times": {"this_property": ["Drawing of randomly displaced supercells: 1 s on 4 vCPUs (AMD EPYC).", "r²SCAN single point, 142 runs: from 5 s (24 atoms, 12 k-points) to 18 s (40 atoms, 12 k-points) on 4 vCPUs (AMD EPYC), summing to 24 min.", "r²SCAN single point, 2 runs (40 atoms, 16 k-points): 8 to 10 s each on 16 vCPUs (AMD EPYC).", "r²SCAN DFPT permittivity and Born charges with their ground state (8 atoms, 147 k-points, 147-point k-mesh for the density and further k-points of its own for the field's response): 20 s on 4 vCPUs (AMD EPYC).", "phono3py and FourPhonon, phonon Boltzmann transport with three-phonon scattering and randomly sampled four-phonon processes, after a fit of force constants to given forces (8 atoms, 1,210 three-phonon q-points): 3.1 min on 16 vCPUs (AMD EPYC).", "Together these used 2.5 vCPU-hours."]}}